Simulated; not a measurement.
{"formula": "NiO", "space_group": "Fm-3m", "property": "infrared spectrum", "method": {"name": "PBEsol+U (U = 6.2 eV on Ni), from the harmonic vibrations at Γ and the Born charges", "program": "dft", "known_error": "In our tests of r²SCAN on 200 measured infrared and Raman lines of 41 crystals, half of the frequencies were within 1.6% and nine in ten within 7%, soft ones worst, but no intensity was compared with a measurement; none of those tests was in PBEsol+U."}, "notes": ["By symmetry, the optical modes are T1u, seen in infrared spectra alone.", "The magnetic order has less symmetry than the atoms, and the modes are averaged over its domains, so any splitting that it causes is left out.", "The lines are at their harmonic, transverse frequencies. Stability away from Γ wasn't calculated. Intensities are areas, averaged over directions and for a mole of the formula as it's written. A relative one has the largest as 100. Only the main shares of the kinetic energy are given.", "The remaining notes are on the crystal's structure and ground state.", "In our tests on oxides of divalent Mn or Ni, the gap in r²SCAN with a U was mostly too narrow, by up to 1.8 eV.", "r²SCAN+U can choose the wrong magnetic order, or give one to a crystal that really has none."], "caution": "The crystal's structure or ground state is in some doubt; see the notes after the results.", "structure": {"cell": {"a": 4.183}, "sites": [["Ni", "4a", 0, 0, 0], ["O", "4b", 0.5, 0.5, 0.5]], "relaxed_in": "r²SCAN+U (U = 2.4 eV on Ni)", "starting_structure": "a measured one from the Crystallography Open Database"}, "values": {"infrared_active_lines": 1, "strongest_line_cm-1": 384, "its_intensity_km_per_mol": 1112, "total_intensity_km_per_mol": 1112, "highest_polar_longitudinal_frequency_cm-1": 569, "lines": [{"frequency_cm-1": 384, "symmetry": "T1u", "relative_intensity": 100, "raman_active": false, "kinetic_energy": "O 79%, Ni 21%"}]}, "measured": ["The measured highest infrared-active phonon that isn't an LO mode is 399 cm⁻¹, at room temperature, by infrared reflectivity, on a single crystal (Kant et al., 2010).", "A measured frequency includes anharmonicity, which a harmonic one leaves out, and a mode that the measurement doesn't see can lie higher.", "Measured: zone-centre LO phonon 577 cm⁻¹ (298 K, neutron scattering).", "Measured: zone-centre LO phonon 580 cm⁻¹.", "Measured: zone-centre LO phonon 560 cm⁻¹ (NaCl-type, 298 K, black NiO, cation deficient, infrared)."], "ground_state": {"method": "r²SCAN+U", "program": "dft", "energy_above_hull_meV_per_atom": 0, "magnetic_order": "antiferromagnetic"}, "notes_on_the_results": {"notes": ["Perturbation theory here doesn't take r²SCAN+U with spin, so the crystal was relaxed again in PBEsol+U, with a U of 6.2 eV on Ni. These results are for that crystal, and the structure that is given is the one from which it began. The new cell is 0.2% smaller, and its gap on the k-mesh is 3.10 eV.", "The Born charges, as means over directions and each element's atoms, are 2.19 for Ni and −2.19 for O. A flat surface's strongest phonon polariton, at which the permittivity is −1, lies at 546 cm⁻¹.", "The remaining notes are on the crystal's structure and ground state.", "The lowest calculated mixture of competing phases rests on the fitted energy of Ni, with which that metal's compounds are usually off by 0.1 eV for each of its atoms, and seldom by over 0.3. Alloys and other metal-rich compounds of Ni are left out in r²SCAN+U, and one of them might lower the mixture."]}, "run_times": {"this_property": ["PBEsol+U single point, 2 runs (4 atoms, spin-polarised): 8 s (1,323 k-points) and 10 s (256 k-points) on 4 vCPUs (Intel Xeon).", "PBEsol+U relaxation (4 atoms, 256 k-points, spin-polarised, 4 steps): 18 s on 4 vCPUs (Intel Xeon).", "PBEsol+U single point with band energies, 2 runs (4 atoms, 1,323 k-points, spin-polarised): 10 s (bands at 24 k-points) and 13 s (bands at 155 k-points) on 4 vCPUs (Intel Xeon).", "PBEsol+U DFPT Γ-point phonons, permittivity and Born charges with their ground state (4 atoms, 256 k-points, 256-point k-mesh for the field's response in a reduced basis, spin-polarised): 2.2 min on 4 vCPUs (Intel Xeon).", "Together these used 13 vCPU-minutes."]}}